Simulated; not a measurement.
{"material": "amorphous Tm₀.₈Ta₀.₂O₁.₇ on 4H-SiC", "family": "amorphous insulators on GaN and silicon carbide", "design": {"channel": "4H-SiC", "host": "Tm", "guest": "Ta", "share": 0.2, "nitrogen": 0}, "what": "one periodic stack of amorphous Tm₀.₈Ta₀.₂O₁.₇ and 4H-SiC(0001), with two interfaces", "formula": "Ta7Tm27C120H24O70Si120", "method": "Quenched from the melt with the learned potential PET-MAD, and partly relaxed in r²SCAN (our DFT code) with the channel's inner planes held. The barriers use this stack's line-up, HSE06 edges for the channel, and dielectric-dependent PBE0 edges for the vibrating glass. The channel is two mirrored halves, whose backs are capped with hydrogen and face each other across a gap.", "check_against_measurements": {"summary": "Barriers for holes were compared with 18 photoemission values from three groups, mostly of simple oxides on GaN. A change of insulator within one group's values was 0.63 eV off, against 1.03 eV for predicting no change, but among the metal oxides alone it was hardly better than predicting no change. Barriers for electrons failed the same check (1.6 eV off, no better than no change), and oxynitrides, the interface's own dipole and the other properties are unchecked.", "properties": {"barrier for holes": {"bar": "missed, with an error in a change of 0.63 eV, where 0.5 was allowed and predicting no change gives 1.03", "least_change_taken_as_resolved": "0.65 eV"}}, "failed": {"barrier for electrons": "an error in a change of 1.63 eV, against a bar of 0.50 and 1.60 for predicting no change"}}, "known_limit": "Against 12 measured cases on GaN and SiC, ten of this method's conduction edges were within about 0.8 eV, as often high as low. MgO's was about 3 eV too low, and that of an oxide of Al and Ti 1.5 eV too high. So a change in the barrier for electrons between insulators was no better than predicting none. Where our DFT code holds a lanthanide's 4f shell in the core, it uses pslibrary's PAW files with an added f projector. That projector was set by agreement with VASP, so a repeat in VASP isn't wholly independent.", "caveats": ["The learned potential treated Tm as Lu. DFT has Tm with its 4f shell in the core, so the edges leave out any 4f levels.", "By our own rule, a cell is partly crystallised if its cations' strongest Bragg peak is over half a perfect crystal's. Glassy ones have 0.15 to 0.4 of it, and some lie between.", "The hybrid's gaps of these glasses can miss those of real films by about 2 eV either way. Silica's is 9.9 eV against a measured 8.9 (Afanas'ev and Stesmans, 2000), and MgO's barriers on GaN are 2.3 eV for holes and 0.1 for electrons, against a measured 1.2 and 2.8 (Supardan and colleagues, 2019)."], "quench_ps": 13.8, "partly_crystallised": false, "strongest_bragg_peak_of_the_cations": 0.267, "barriers_ev": {"electrons": 0.125, "holes": 2.589}, "r2scan_gap_at_one_k_point_ev": 2.279, "largest_force_left_ev_angstrom": 0.609, "structure_from_learned_potential": {"lattice_angstrom": [[9.228, 5.328, 0.0], [-9.228, 5.328, 0.0], [0.0, 0.0, 44.524]], "sites_fractional": [["Si", 0.9996, 0.4994, 0.6161], ["Si", 0.1658, 0.8317, 0.6162], ["Si", 0.0004, 0.0014, 0.6162], ["Si", 0.1708, 0.3346, 0.6164], ["Si", 0.3299, 0.6646, 0.6158], ["Si", 0.3314, 0.1659, 0.6153], ["Si", 0.5028, 0.5059, 0.616], ["Si", 0.6692, 0.8385, 0.6152], ["Si", 0.5025, 0.9994, 0.6167], ["Si", 0.6595, 0.3243, 0.6147], ["Si", 0.8321, 0.6723, 0.6144], ["Si", 0.8349, 0.168, 0.6157], ["C", 0.1642, 0.6657, 0.6016], ["C", 0.3342, 0.9992, 0.6023], ["C", 0.1663, 0.1669, 0.6014], ["C", 0.3343, 0.5008, 0.6015], ["C", 0.4979, 0.8325, 0.6018], ["C", 0.4983, 0.3346, 0.6018], ["C", 0.6666, 0.6698, 0.6007], ["C", 0.8362, 0.0031, 0.6011], ["C", 0.6667, 0.1637, 0.6009], ["C", 0.83, 0.4986, 0.6028], ["C", 0.0017, 0.8355, 0.6015], ["C", 0.0028, 0.335, 0.6022], ["Si", 0.1662, 0.6665, 0.5591], ["Si", 0.3335, 0.9996, 0.5594], ["Si", 0.1663, 0.1667, 0.5591], ["Si", 0.3334, 0.5001, 0.5591], ["Si", 0.4994, 0.8332, 0.5593], ["Si", 0.4995, 0.3337, 0.5591], ["Si", 0.6663, 0.6671, 0.5587], ["Si", 0.834, 0.0007, 0.559], ["Si", 0.6665, 0.1656, 0.5588], ["Si", 0.8327, 0.4996, 0.5594], ["Si", 0.0005, 0.8341, 0.559], ["Si", 0.0007, 0.3337, 0.5593], ["C", 0.1667, 0.5, 0.5449], ["C", 0.3333, 0.8333, 0.5449], ["C", 0.1667, 1.0, 0.5449], ["C", 0.3333, 0.3333, 0.5449], ["C", 0.5, 0.6667, 0.5449], ["C", 0.5, 0.1667, 0.5449], ["C", 0.6667, 0.5, 0.5449], ["C", 0.8333, 0.8333, 0.5449], ["C", 0.6667, 1.0, 0.5449], ["C", 0.8333, 0.3333, 0.5449], ["C", 0.0, 0.6667, 0.5449], ["C", 0.0, 0.1667, 0.5449], ["Si", 0.1667, 0.5, 0.5024], ["Si", 0.3333, 0.8333, 0.5024], ["Si", 0.1667, 1.0, 0.5024], ["Si", 0.3333, 0.3333, 0.5024], ["Si", 0.5, 0.6667, 0.5024], ["Si", 0.5, 0.1667, 0.5024], ["Si", 0.6667, 0.5, 0.5024], ["Si", 0.8333, 0.8333, 0.5024], ["Si", 0.6667, 1.0, 0.5024], ["Si", 0.8333, 0.3333, 0.5024], ["Si", 0.0, 0.6667, 0.5024], ["Si", 0.0, 0.1667, 0.5024], ["C", 0.1667, 0.6667, 0.4882], ["C", 0.3333, 0.0, 0.4882], ["C", 0.1667, 0.1667, 0.4882], ["C", 0.3333, 0.5, 0.4882], ["C", 0.5, 0.8333, 0.4882], ["C", 0.5, 0.3333, 0.4882], ["C", 0.6667, 0.6667, 0.4882], ["C", 0.8333, 0.0, 0.4882], ["C", 0.6667, 0.1667, 0.4882], ["C", 0.8333, 0.5, 0.4882], ["C", 0.0, 0.8333, 0.4882], ["C", 0.0, 0.3333, 0.4882], ["Si", 0.1667, 0.6667, 0.4458], ["Si", 0.3333, 0.0, 0.4458], ["Si", 0.1667, 0.1667, 0.4458], ["Si", 0.3333, 0.5, 0.4458], ["Si", 0.5, 0.8333, 0.4458], ["Si", 0.5, 0.3333, 0.4458], ["Si", 0.6667, 0.6667, 0.4458], ["Si", 0.8333, 0.0, 0.4458], ["Si", 0.6667, 0.1667, 0.4458], ["Si", 0.8333, 0.5, 0.4458], ["Si", 0.0, 0.8333, 0.4458], ["Si", 0.0, 0.3333, 0.4458], ["C", 1.0, 0.5, 0.4318], ["C", 0.1667, 0.8333, 0.4318], ["C", 0.0, 0.0, 0.4318], ["C", 0.1667, 0.3333, 0.4318], ["C", 0.3333, 0.6667, 0.4318], ["C", 0.3333, 0.1667, 0.4318], ["C", 0.5, 0.5, 0.4318], ["C", 0.6667, 0.8333, 0.4318], ["C", 0.5, 1.0, 0.4318], ["C", 0.6667, 0.3333, 0.4318], ["C", 0.8333, 0.6667, 0.4318], ["C", 0.8333, 0.1667, 0.4318], ["Si", 1.0, 0.5, 0.3893], ["Si", 0.1667, 0.8333, 0.3893], ["Si", 0.0, 0.0, 0.3893], ["Si", 0.1667, 0.3333, 0.3893], ["Si", 0.3333, 0.6667, 0.3893], ["Si", 0.3333, 0.1667, 0.3893], ["Si", 0.5, 0.5, 0.3893], ["Si", 0.6667, 0.8333, 0.3893], ["Si", 0.5, 1.0, 0.3893], ["Si", 0.6667, 0.3333, 0.3893], ["Si", 0.8333, 0.6667, 0.3893], ["Si", 0.8333, 0.1667, 0.3893], ["C", 0.1667, 0.6667, 0.3751], ["C", 0.3333, 0.0, 0.3751], ["C", 0.1667, 0.1667, 0.3751], ["C", 0.3333, 0.5, 0.3751], ["C", 0.5, 0.8333, 0.3751], ["C", 0.5, 0.3333, 0.3751], ["C", 0.6667, 0.6667, 0.3751], ["C", 0.8333, 0.0, 0.3751], ["C", 0.6667, 0.1667, 0.3751], ["C", 0.8333, 0.5, 0.3751], ["C", 0.0, 0.8333, 0.3751], ["C", 0.0, 0.3333, 0.3751], ["H", 0.1667, 0.6667, 0.3511], ["H", 0.3333, 0.0, 0.3511], ["H", 0.1667, 0.1667, 0.3511], ["H", 0.3333, 0.5, 0.3511], ["H", 0.5, 0.8333, 0.3511], ["H", 0.5, 0.3333, 0.3511], ["H", 0.6667, 0.6667, 0.3511], ["H", 0.8333, 0.0, 0.3511], ["H", 0.6667, 0.1667, 0.3511], ["H", 0.8333, 0.5, 0.3511], ["H", 0.0, 0.8333, 0.3511], ["H", 0.0, 0.3333, 0.3511], ["Si", 0.9972, 0.5004, 0.9994], ["Si", 0.1643, 0.836, 0.0011], ["Si", 0.002, 0.0038, 0.0019], ["Si", 0.1665, 0.3398, 0.001], ["Si", 0.3348, 0.6749, 0.9996], ["Si", 0.3326, 0.179, 0.0002], ["Si", 0.5015, 0.5071, 0.0007], ["Si", 0.6684, 0.8386, 0.9992], ["Si", 0.4976, 0.0057, 0.0], ["Si", 0.6643, 0.3392, 0.9973], ["Si", 0.8348, 0.6742, 0.9991], ["Si", 0.8313, 0.1692, 0.9994], ["C", 0.1658, 0.6693, 0.014], ["C", 0.3309, 0.0069, 0.0134], ["C", 0.166, 0.173, 0.015], ["C", 0.3337, 0.5065, 0.0139], ["C", 0.501, 0.8395, 0.0139], ["C", 0.5011, 0.3397, 0.0143], ["C", 0.6679, 0.672, 0.0139], ["C", 0.8341, 0.0035, 0.0142], ["C", 0.6653, 0.1724, 0.0131], ["C", 0.8316, 0.5039, 0.0128], ["C", 0.9998, 0.8367, 0.015], ["C", 0.9986, 0.3357, 0.0142], ["Si", 0.1665, 0.6669, 0.0564], ["Si", 0.3331, 0.0014, 0.0563], ["Si", 0.1666, 0.1678, 0.057], ["Si", 0.3334, 0.5013, 0.0565], ["Si", 0.5003, 0.8344, 0.0563], ["Si", 0.5007, 0.3344, 0.0565], ["Si", 0.6671, 0.6675, 0.0563], ["Si", 0.8331, 0.0004, 0.0565], ["Si", 0.6665, 0.168, 0.0559], ["Si", 0.8325, 0.5003, 0.0557], ["Si", 0.9996, 0.8333, 0.057], ["Si", 0.9996, 0.3336, 0.0565], ["C", 0.1667, 0.5, 0.0706], ["C", 0.3333, 0.8333, 0.0706], ["C", 0.1667, 1.0, 0.0706], ["C", 0.3333, 0.3333, 0.0706], ["C", 0.5, 0.6667, 0.0706], ["C", 0.5, 0.1667, 0.0706], ["C", 0.6667, 0.5, 0.0706], ["C", 0.8333, 0.8333, 0.0706], ["C", 0.6667, 1.0, 0.0706], ["C", 0.8333, 0.3333, 0.0706], ["C", 0.0, 0.6667, 0.0706], ["C", 0.0, 0.1667, 0.0706], ["Si", 0.1667, 0.5, 0.1131], ["Si", 0.3333, 0.8333, 0.1131], ["Si", 0.1667, 1.0, 0.1131], ["Si", 0.3333, 0.3333, 0.1131], ["Si", 0.5, 0.6667, 0.1131], ["Si", 0.5, 0.1667, 0.1131], ["Si", 0.6667, 0.5, 0.1131], ["Si", 0.8333, 0.8333, 0.1131], ["Si", 0.6667, 1.0, 0.1131], ["Si", 0.8333, 0.3333, 0.1131], ["Si", 0.0, 0.6667, 0.1131], ["Si", 0.0, 0.1667, 0.1131], ["C", 0.1667, 0.6667, 0.1273], ["C", 0.3333, 0.0, 0.1273], ["C", 0.1667, 0.1667, 0.1273], ["C", 0.3333, 0.5, 0.1273], ["C", 0.5, 0.8333, 0.1273], ["C", 0.5, 0.3333, 0.1273], ["C", 0.6667, 0.6667, 0.1273], ["C", 0.8333, 0.0, 0.1273], ["C", 0.6667, 0.1667, 0.1273], ["C", 0.8333, 0.5, 0.1273], ["C", 0.0, 0.8333, 0.1273], ["C", 0.0, 0.3333, 0.1273], ["Si", 0.1667, 0.6667, 0.1697], ["Si", 0.3333, 0.0, 0.1697], ["Si", 0.1667, 0.1667, 0.1697], ["Si", 0.3333, 0.5, 0.1697], ["Si", 0.5, 0.8333, 0.1697], ["Si", 0.5, 0.3333, 0.1697], ["Si", 0.6667, 0.6667, 0.1697], ["Si", 0.8333, 0.0, 0.1697], ["Si", 0.6667, 0.1667, 0.1697], ["Si", 0.8333, 0.5, 0.1697], ["Si", 0.0, 0.8333, 0.1697], ["Si", 0.0, 0.3333, 0.1697], ["C", 1.0, 0.5, 0.1837], ["C", 0.1667, 0.8333, 0.1837], ["C", 0.0, 0.0, 0.1837], ["C", 0.1667, 0.3333, 0.1837], ["C", 0.3333, 0.6667, 0.1837], ["C", 0.3333, 0.1667, 0.1837], ["C", 0.5, 0.5, 0.1837], ["C", 0.6667, 0.8333, 0.1837], ["C", 0.5, 1.0, 0.1837], ["C", 0.6667, 0.3333, 0.1837], ["C", 0.8333, 0.6667, 0.1837], ["C", 0.8333, 0.1667, 0.1837], ["Si", 1.0, 0.5, 0.2262], ["Si", 0.1667, 0.8333, 0.2262], ["Si", 0.0, 0.0, 0.2262], ["Si", 0.1667, 0.3333, 0.2262], ["Si", 0.3333, 0.6667, 0.2262], ["Si", 0.3333, 0.1667, 0.2262], ["Si", 0.5, 0.5, 0.2262], ["Si", 0.6667, 0.8333, 0.2262], ["Si", 0.5, 1.0, 0.2262], ["Si", 0.6667, 0.3333, 0.2262], ["Si", 0.8333, 0.6667, 0.2262], ["Si", 0.8333, 0.1667, 0.2262], ["C", 0.1667, 0.6667, 0.2404], ["C", 0.3333, 0.0, 0.2404], ["C", 0.1667, 0.1667, 0.2404], ["C", 0.3333, 0.5, 0.2404], ["C", 0.5, 0.8333, 0.2404], ["C", 0.5, 0.3333, 0.2404], ["C", 0.6667, 0.6667, 0.2404], ["C", 0.8333, 0.0, 0.2404], ["C", 0.6667, 0.1667, 0.2404], ["C", 0.8333, 0.5, 0.2404], ["C", 0.0, 0.8333, 0.2404], ["C", 0.0, 0.3333, 0.2404], ["H", 0.1667, 0.6667, 0.2644], ["H", 0.3333, 0.0, 0.2644], ["H", 0.1667, 0.1667, 0.2644], ["H", 0.3333, 0.5, 0.2644], ["H", 0.5, 0.8333, 0.2644], ["H", 0.5, 0.3333, 0.2644], ["H", 0.6667, 0.6667, 0.2644], ["H", 0.8333, 0.0, 0.2644], ["H", 0.6667, 0.1667, 0.2644], ["H", 0.8333, 0.5, 0.2644], ["H", 0.0, 0.8333, 0.2644], ["H", 0.0, 0.3333, 0.2644], ["Tm", 0.3152, 0.9847, 0.8123], ["O", 0.8296, 0.6815, 0.6512], ["O", 0.6981, 0.6525, 0.8878], ["O", 0.1653, 0.828, 0.6533], ["O", 0.1827, 0.265, 0.9084], ["Tm", 0.5512, 0.2344, 0.7488], ["O", 0.3454, 0.0234, 0.765], ["O", 0.9995, 0.4953, 0.9631], ["O", 0.9897, 0.7055, 0.9144], ["O", 0.04, 0.6136, 0.792], ["Tm", 0.9864, 0.1583, 0.9361], ["O", 0.161, 0.906, 0.7103], ["O", 0.4414, 0.2215, 0.8095], ["O", 0.3282, 0.7968, 0.9064], ["Tm", 0.801, 0.9833, 0.7401], ["O", 0.9356, 0.9558, 0.9091], ["O", 0.1887, 0.2689, 0.7155], ["O", 0.0654, 0.4154, 0.8302], ["O", 0.5902, 0.0904, 0.9085], ["O", 0.5769, 0.0618, 0.7296], ["O", 0.8694, 0.1046, 0.7863], ["O", 0.428, 0.5386, 0.7123], ["Tm", 0.1463, 0.6571, 0.9362], ["O", 0.3368, 0.69, 0.9626], ["O", 0.7791, 0.8212, 0.8219], ["O", 0.8344, 0.1656, 0.9633], ["Tm", 0.1564, 0.6558, 0.6871], ["Tm", 0.7926, 0.8671, 0.8714], ["Tm", 0.2508, 0.4466, 0.7429], ["Tm", 0.5261, 0.8639, 0.9351], ["O", 0.7176, 0.3621, 0.7124], ["Tm", 0.4526, 0.1536, 0.9329], ["O", 0.486, 0.0061, 0.9631], ["Tm", 0.8054, 0.4958, 0.6719], ["O", 0.7887, 0.6063, 0.7615], ["O", 0.204, 0.7181, 0.8476], ["Ta", 0.1913, 0.6093, 0.8131], ["O", 0.181, 0.3299, 0.6534], ["Ta", 0.3866, 0.3565, 0.8044], ["O", 0.8394, 0.1747, 0.6524], ["Ta", 0.0456, 0.8873, 0.9318], ["O", 0.5105, 0.0063, 0.6539], ["O", 0.3956, 0.1909, 0.7116], ["Ta", 0.3431, 0.3949, 0.9342], ["O", 0.3338, 0.2063, 0.9638], ["Tm", 0.1029, 0.2875, 0.8654], ["O", 0.8428, 0.6919, 0.9626], ["Tm", 0.9465, 0.8352, 0.6883], ["Tm", 0.3377, 0.0042, 0.6808], ["O", 0.6491, 0.3039, 0.6514], ["O", 0.549, 0.5324, 0.8193], ["O", 0.6493, 0.3431, 0.9605], ["O", 0.3577, 0.798, 0.797], ["Ta", 0.999, 0.0451, 0.8042], ["Tm", 0.4872, 0.52, 0.8709], ["O", 0.3024, 0.3429, 0.8446], ["Tm", 0.0046, 0.1734, 0.6826], ["O", 0.3182, 0.6554, 0.6525], ["O", 0.4814, 0.3659, 0.9111], ["Ta", 0.4043, 0.8201, 0.8682], ["Tm", 0.4168, 0.8727, 0.7484], ["O", 0.7567, 0.325, 0.7738], ["O", 0.1744, 0.2002, 0.7881], ["O", 0.9944, 0.5015, 0.6535], ["O", 0.4132, 0.6632, 0.8467], ["O", 0.6742, 0.849, 0.6511], ["O", 0.3023, 0.5277, 0.7913], ["O", 0.9427, 0.9125, 0.7707], ["Tm", 0.5435, 0.7264, 0.8064], ["O", 0.0908, 0.9281, 0.8174], ["O", 0.0005, 0.0028, 0.6532], ["O", 0.9501, 0.6373, 0.704], ["O", 0.3771, 0.5498, 0.9096], ["O", 0.4942, 0.5085, 0.9637], ["O", 0.3285, 0.1638, 0.6521], ["O", 0.4409, 0.9882, 0.8502], ["O", 0.9826, 0.012, 0.7155], ["Tm", 0.8548, 0.2759, 0.8069], ["O", 0.2257, 0.0058, 0.917], ["Tm", 0.6164, 0.6204, 0.7414], ["O", 0.1147, 0.5253, 0.7293], ["O", 0.5821, 0.7916, 0.7606], ["Tm", 0.6872, 0.164, 0.6867], ["O", 0.4448, 0.3995, 0.7625], ["O", 0.1507, 0.8268, 0.964], ["O", 0.9184, 0.2334, 0.8962], ["Ta", 0.7452, 0.2292, 0.8863], ["Tm", 0.9002, 0.7267, 0.7984], ["O", 0.1734, 0.3401, 0.9634], ["Tm", 0.1872, 0.0763, 0.7376], ["O", 0.7304, 0.2084, 0.8451], ["Tm", 0.3616, 0.3411, 0.6824], ["O", 0.0184, 0.0059, 0.9648], ["O", 0.3718, 0.7997, 0.7041], ["O", 0.9678, 0.0868, 0.8451], ["O", 0.5964, 0.8667, 0.8839], ["O", 0.7209, 0.7811, 0.7094], ["Tm", 0.51, 0.7193, 0.6801], ["O", 0.8508, 0.1659, 0.7133], ["Tm", 0.7327, 0.5392, 0.9268], ["Tm", 0.9008, 0.4982, 0.743], ["O", 0.5058, 0.5182, 0.653], ["O", 0.6669, 0.8419, 0.963], ["O", 0.7668, 0.403, 0.8963]]}, "structure_after_r2scan": {"lattice_angstrom": [[9.228, 5.328, 0.0], [-9.228, 5.328, 0.0], [0.0, 0.0, 44.524]], "sites_fractional": [["Si", 0.0016, 0.4981, 0.6158], ["Si", 0.1648, 0.8304, 0.6163], ["Si", 0.0004, 0.9991, 0.6162], ["Si", 0.1697, 0.3321, 0.6163], ["Si", 0.3328, 0.665, 0.616], ["Si", 0.3311, 0.1635, 0.6141], ["Si", 0.5027, 0.5025, 0.6148], ["Si", 0.6697, 0.8377, 0.6152], ["Si", 0.5018, 0.9961, 0.6154], ["Si", 0.6585, 0.3203, 0.6143], ["Si", 0.8321, 0.6698, 0.6144], ["Si", 0.8384, 0.1672, 0.6151], ["C", 0.1661, 0.6656, 0.602], ["C", 0.3334, 0.9968, 0.6019], ["C", 0.1657, 0.165, 0.6013], ["C", 0.3339, 0.4993, 0.6017], ["C", 0.499, 0.8306, 0.6012], ["C", 0.4986, 0.3321, 0.6012], ["C", 0.6673, 0.6686, 0.6008], ["C", 0.8367, 0.0012, 0.6011], ["C", 0.6681, 0.1615, 0.6007], ["C", 0.8302, 0.4963, 0.603], ["C", 0.0012, 0.8334, 0.6016], ["C", 0.0038, 0.3344, 0.6017], ["Si", 0.1667, 0.6666, 0.5593], ["Si", 0.3331, 0.9988, 0.5592], ["Si", 0.1659, 0.1663, 0.559], ["Si", 0.3332, 0.4998, 0.5592], ["Si", 0.4996, 0.8327, 0.5591], ["Si", 0.4996, 0.3333, 0.5588], ["Si", 0.6665, 0.6672, 0.5587], ["Si", 0.8341, 0.0003, 0.559], ["Si", 0.6669, 0.1652, 0.5587], ["Si", 0.8326, 0.4991, 0.5594], ["Si", 0.0005, 0.8338, 0.5591], ["Si", 0.0011, 0.3336, 0.5592], ["C", 0.1667, 0.5, 0.5449], ["C", 0.3333, 0.8333, 0.5449], ["C", 0.1667, 1.0, 0.5449], ["C", 0.3333, 0.3333, 0.5449], ["C", 0.5, 0.6667, 0.5449], ["C", 0.5, 0.1667, 0.5449], ["C", 0.6667, 0.5, 0.5449], ["C", 0.8333, 0.8333, 0.5449], ["C", 0.6667, 1.0, 0.5449], ["C", 0.8333, 0.3333, 0.5449], ["C", 0.0, 0.6667, 0.5449], ["C", 0.0, 0.1667, 0.5449], ["Si", 0.1667, 0.5, 0.5024], ["Si", 0.3333, 0.8333, 0.5024], ["Si", 0.1667, 1.0, 0.5024], ["Si", 0.3333, 0.3333, 0.5024], ["Si", 0.5, 0.6667, 0.5024], ["Si", 0.5, 0.1667, 0.5024], ["Si", 0.6667, 0.5, 0.5024], ["Si", 0.8333, 0.8333, 0.5024], ["Si", 0.6667, 1.0, 0.5024], ["Si", 0.8333, 0.3333, 0.5024], ["Si", 0.0, 0.6667, 0.5024], ["Si", 0.0, 0.1667, 0.5024], ["C", 0.1667, 0.6667, 0.4882], ["C", 0.3333, 0.0, 0.4882], ["C", 0.1667, 0.1667, 0.4882], ["C", 0.3333, 0.5, 0.4882], ["C", 0.5, 0.8333, 0.4882], ["C", 0.5, 0.3333, 0.4882], ["C", 0.6667, 0.6667, 0.4882], ["C", 0.8333, 0.0, 0.4882], ["C", 0.6667, 0.1667, 0.4882], ["C", 0.8333, 0.5, 0.4882], ["C", 0.0, 0.8333, 0.4882], ["C", 0.0, 0.3333, 0.4882], ["Si", 0.1667, 0.6667, 0.4458], ["Si", 0.3333, 0.0, 0.4458], ["Si", 0.1667, 0.1667, 0.4458], ["Si", 0.3333, 0.5, 0.4458], ["Si", 0.5, 0.8333, 0.4458], ["Si", 0.5, 0.3333, 0.4458], ["Si", 0.6667, 0.6667, 0.4458], ["Si", 0.8333, 0.0, 0.4458], ["Si", 0.6667, 0.1667, 0.4458], ["Si", 0.8333, 0.5, 0.4458], ["Si", 0.0, 0.8333, 0.4458], ["Si", 0.0, 0.3333, 0.4458], ["C", 1.0, 0.5, 0.4318], ["C", 0.1667, 0.8333, 0.4318], ["C", 0.0, 0.0, 0.4318], ["C", 0.1667, 0.3333, 0.4318], ["C", 0.3333, 0.6667, 0.4318], ["C", 0.3333, 0.1667, 0.4318], ["C", 0.5, 0.5, 0.4318], ["C", 0.6667, 0.8333, 0.4318], ["C", 0.5, 1.0, 0.4318], ["C", 0.6667, 0.3333, 0.4318], ["C", 0.8333, 0.6667, 0.4318], ["C", 0.8333, 0.1667, 0.4318], ["Si", 1.0, 0.5, 0.3893], ["Si", 0.1667, 0.8333, 0.3893], ["Si", 0.0, 0.0, 0.3893], ["Si", 0.1667, 0.3333, 0.3893], ["Si", 0.3333, 0.6667, 0.3893], ["Si", 0.3333, 0.1667, 0.3893], ["Si", 0.5, 0.5, 0.3893], ["Si", 0.6667, 0.8333, 0.3893], ["Si", 0.5, 1.0, 0.3893], ["Si", 0.6667, 0.3333, 0.3893], ["Si", 0.8333, 0.6667, 0.3893], ["Si", 0.8333, 0.1667, 0.3893], ["C", 0.1667, 0.6667, 0.3751], ["C", 0.3333, 0.0, 0.3751], ["C", 0.1667, 0.1667, 0.3751], ["C", 0.3333, 0.5, 0.3751], ["C", 0.5, 0.8333, 0.3751], ["C", 0.5, 0.3333, 0.3751], ["C", 0.6667, 0.6667, 0.3751], ["C", 0.8333, 0.0, 0.3751], ["C", 0.6667, 0.1667, 0.3751], ["C", 0.8333, 0.5, 0.3751], ["C", 0.0, 0.8333, 0.3751], ["C", 0.0, 0.3333, 0.3751], ["H", 0.1667, 0.6667, 0.3511], ["H", 0.3333, 0.0, 0.3511], ["H", 0.1667, 0.1667, 0.3511], ["H", 0.3333, 0.5, 0.3511], ["H", 0.5, 0.8333, 0.3511], ["H", 0.5, 0.3333, 0.3511], ["H", 0.6667, 0.6667, 0.3511], ["H", 0.8333, 0.0, 0.3511], ["H", 0.6667, 0.1667, 0.3511], ["H", 0.8333, 0.5, 0.3511], ["H", 0.0, 0.8333, 0.3511], ["H", 0.0, 0.3333, 0.3511], ["Si", 0.9961, 0.4985, 0.999], ["Si", 0.165, 0.8335, 0.0016], ["Si", 0.0026, 0.0011, 0.0022], ["Si", 0.1663, 0.3376, 0.0008], ["Si", 0.336, 0.6727, 1.0], ["Si", 0.332, 0.1762, 0.0004], ["Si", 0.5006, 0.5042, 0.0007], ["Si", 0.6697, 0.8367, 0.9996], ["Si", 0.4983, 0.0038, 0.0007], ["Si", 0.6643, 0.3361, 0.9978], ["Si", 0.8355, 0.6724, 0.9992], ["Si", 0.8309, 0.1669, 0.9992], ["C", 0.166, 0.6667, 0.0139], ["C", 0.3312, 0.0049, 0.0136], ["C", 0.1659, 0.1713, 0.0149], ["C", 0.3335, 0.5041, 0.0139], ["C", 0.5018, 0.8378, 0.0141], ["C", 0.5008, 0.3375, 0.0142], ["C", 0.6678, 0.6694, 0.0137], ["C", 0.835, 0.0021, 0.0142], ["C", 0.6659, 0.1703, 0.0133], ["C", 0.8315, 0.5021, 0.0128], ["C", 0.0003, 0.8345, 0.0152], ["C", 0.9984, 0.3343, 0.0137], ["Si", 0.1664, 0.6661, 0.0564], ["Si", 0.3329, 0.0011, 0.0564], ["Si", 0.1666, 0.1676, 0.057], ["Si", 0.3332, 0.5007, 0.0565], ["Si", 0.5005, 0.8341, 0.0564], ["Si", 0.5007, 0.3341, 0.0564], ["Si", 0.667, 0.6669, 0.0563], ["Si", 0.8334, 0.0003, 0.0565], ["Si", 0.6668, 0.1677, 0.056], ["Si", 0.8325, 0.5, 0.0558], ["Si", 0.9996, 0.8329, 0.0571], ["Si", 0.9996, 0.3333, 0.0562], ["C", 0.1667, 0.5, 0.0706], ["C", 0.3333, 0.8333, 0.0706], ["C", 0.1667, 1.0, 0.0706], ["C", 0.3333, 0.3333, 0.0706], ["C", 0.5, 0.6667, 0.0706], ["C", 0.5, 0.1667, 0.0706], ["C", 0.6667, 0.5, 0.0706], ["C", 0.8333, 0.8333, 0.0706], ["C", 0.6667, 1.0, 0.0706], ["C", 0.8333, 0.3333, 0.0706], ["C", 0.0, 0.6667, 0.0706], ["C", 0.0, 0.1667, 0.0706], ["Si", 0.1667, 0.5, 0.1131], ["Si", 0.3333, 0.8333, 0.1131], ["Si", 0.1667, 1.0, 0.1131], ["Si", 0.3333, 0.3333, 0.1131], ["Si", 0.5, 0.6667, 0.1131], ["Si", 0.5, 0.1667, 0.1131], ["Si", 0.6667, 0.5, 0.1131], ["Si", 0.8333, 0.8333, 0.1131], ["Si", 0.6667, 1.0, 0.1131], ["Si", 0.8333, 0.3333, 0.1131], ["Si", 0.0, 0.6667, 0.1131], ["Si", 0.0, 0.1667, 0.1131], ["C", 0.1667, 0.6667, 0.1273], ["C", 0.3333, 0.0, 0.1273], ["C", 0.1667, 0.1667, 0.1273], ["C", 0.3333, 0.5, 0.1273], ["C", 0.5, 0.8333, 0.1273], ["C", 0.5, 0.3333, 0.1273], ["C", 0.6667, 0.6667, 0.1273], ["C", 0.8333, 0.0, 0.1273], ["C", 0.6667, 0.1667, 0.1273], ["C", 0.8333, 0.5, 0.1273], ["C", 0.0, 0.8333, 0.1273], ["C", 0.0, 0.3333, 0.1273], ["Si", 0.1667, 0.6667, 0.1697], ["Si", 0.3333, 0.0, 0.1697], ["Si", 0.1667, 0.1667, 0.1697], ["Si", 0.3333, 0.5, 0.1697], ["Si", 0.5, 0.8333, 0.1697], ["Si", 0.5, 0.3333, 0.1697], ["Si", 0.6667, 0.6667, 0.1697], ["Si", 0.8333, 0.0, 0.1697], ["Si", 0.6667, 0.1667, 0.1697], ["Si", 0.8333, 0.5, 0.1697], ["Si", 0.0, 0.8333, 0.1697], ["Si", 0.0, 0.3333, 0.1697], ["C", 1.0, 0.5, 0.1837], ["C", 0.1667, 0.8333, 0.1837], ["C", 0.0, 0.0, 0.1837], ["C", 0.1667, 0.3333, 0.1837], ["C", 0.3333, 0.6667, 0.1837], ["C", 0.3333, 0.1667, 0.1837], ["C", 0.5, 0.5, 0.1837], ["C", 0.6667, 0.8333, 0.1837], ["C", 0.5, 1.0, 0.1837], ["C", 0.6667, 0.3333, 0.1837], ["C", 0.8333, 0.6667, 0.1837], ["C", 0.8333, 0.1667, 0.1837], ["Si", 1.0, 0.5, 0.2262], ["Si", 0.1667, 0.8333, 0.2262], ["Si", 0.0, 0.0, 0.2262], ["Si", 0.1667, 0.3333, 0.2262], ["Si", 0.3333, 0.6667, 0.2262], ["Si", 0.3333, 0.1667, 0.2262], ["Si", 0.5, 0.5, 0.2262], ["Si", 0.6667, 0.8333, 0.2262], ["Si", 0.5, 1.0, 0.2262], ["Si", 0.6667, 0.3333, 0.2262], ["Si", 0.8333, 0.6667, 0.2262], ["Si", 0.8333, 0.1667, 0.2262], ["C", 0.1667, 0.6667, 0.2404], ["C", 0.3333, 0.0, 0.2404], ["C", 0.1667, 0.1667, 0.2404], ["C", 0.3333, 0.5, 0.2404], ["C", 0.5, 0.8333, 0.2404], ["C", 0.5, 0.3333, 0.2404], ["C", 0.6667, 0.6667, 0.2404], ["C", 0.8333, 0.0, 0.2404], ["C", 0.6667, 0.1667, 0.2404], ["C", 0.8333, 0.5, 0.2404], ["C", 0.0, 0.8333, 0.2404], ["C", 0.0, 0.3333, 0.2404], ["H", 0.1667, 0.6667, 0.2644], ["H", 0.3333, 0.0, 0.2644], ["H", 0.1667, 0.1667, 0.2644], ["H", 0.3333, 0.5, 0.2644], ["H", 0.5, 0.8333, 0.2644], ["H", 0.5, 0.3333, 0.2644], ["H", 0.6667, 0.6667, 0.2644], ["H", 0.8333, 0.0, 0.2644], ["H", 0.6667, 0.1667, 0.2644], ["H", 0.8333, 0.5, 0.2644], ["H", 0.0, 0.8333, 0.2644], ["H", 0.0, 0.3333, 0.2644], ["Tm", 0.3116, 0.9512, 0.8121], ["O", 0.8323, 0.6761, 0.6512], ["O", 0.7083, 0.6275, 0.8894], ["O", 0.1612, 0.8276, 0.6541], ["O", 0.1796, 0.2464, 0.9093], ["Tm", 0.5512, 0.2156, 0.7455], ["O", 0.3552, 0.0295, 0.7665], ["O", 0.9942, 0.4949, 0.9625], ["O", 0.9931, 0.6948, 0.9146], ["O", 0.0032, 0.5299, 0.7936], ["Tm", 0.9824, 0.1448, 0.9367], ["O", 0.2061, 0.8607, 0.7138], ["O", 0.4403, 0.184, 0.8186], ["O", 0.3361, 0.7775, 0.905], ["Tm", 0.8154, 0.9404, 0.741], ["O", 0.933, 0.9405, 0.9102], ["O", 0.1932, 0.2806, 0.7171], ["O", 0.0671, 0.3626, 0.8266], ["O", 0.5809, 0.0822, 0.9062], ["O", 0.5169, 0.0292, 0.7167], ["O", 0.8726, 0.0599, 0.7873], ["O", 0.4643, 0.5131, 0.7103], ["Tm", 0.156, 0.6539, 0.9365], ["O", 0.3416, 0.687, 0.9629], ["O", 0.7929, 0.7864, 0.8228], ["O", 0.8313, 0.1608, 0.9629], ["Tm", 0.1605, 0.6465, 0.6875], ["Tm", 0.7913, 0.8392, 0.8735], ["Tm", 0.2867, 0.4863, 0.7383], ["Tm", 0.5323, 0.8661, 0.9362], ["O", 0.7176, 0.3389, 0.7101], ["Tm", 0.4504, 0.1435, 0.9336], ["O", 0.4877, 0.0039, 0.9637], ["Tm", 0.8056, 0.4852, 0.6708], ["O", 0.7804, 0.5492, 0.7648], ["O", 0.2292, 0.6472, 0.8479], ["Ta", 0.1843, 0.5605, 0.8103], ["O", 0.1762, 0.3244, 0.6535], ["Ta", 0.3877, 0.3118, 0.8067], ["O", 0.8519, 0.1756, 0.6519], ["Ta", 0.0442, 0.8748, 0.933], ["O", 0.5059, 0.9965, 0.6525], ["O", 0.3825, 0.1831, 0.7102], ["Ta", 0.3427, 0.3823, 0.9344], ["O", 0.3318, 0.2006, 0.9637], ["Tm", 0.1012, 0.2505, 0.8652], ["O", 0.8494, 0.6903, 0.9625], ["Tm", 0.9684, 0.8247, 0.6869], ["Tm", 0.3469, 0.0088, 0.6799], ["O", 0.6453, 0.2936, 0.6509], ["O", 0.5629, 0.4874, 0.819], ["O", 0.6502, 0.3359, 0.9608], ["O", 0.2965, 0.7533, 0.7894], ["Ta", 0.99, 0.9884, 0.8065], ["Tm", 0.5012, 0.4831, 0.872], ["O", 0.3076, 0.3278, 0.845], ["Tm", 0.0061, 0.1613, 0.6842], ["O", 0.3297, 0.6632, 0.653], ["O", 0.4808, 0.3457, 0.9118], ["Ta", 0.4263, 0.785, 0.8687], ["Tm", 0.3647, 0.8533, 0.743], ["O", 0.7489, 0.2623, 0.7681], ["O", 0.1754, 0.148, 0.7926], ["O", 0.9993, 0.5007, 0.6532], ["O", 0.4873, 0.6622, 0.8493], ["O", 0.6729, 0.8493, 0.6511], ["O", 0.3153, 0.508, 0.7902], ["O", 0.9417, 0.8616, 0.7714], ["Tm", 0.5685, 0.6804, 0.8057], ["O", 0.0855, 0.8715, 0.819], ["O", 0.0026, 0.9981, 0.6534], ["O", 0.9431, 0.6202, 0.7052], ["O", 0.3792, 0.5279, 0.9066], ["O", 0.4894, 0.502, 0.9636], ["O", 0.3282, 0.1594, 0.6508], ["O", 0.4532, 0.9291, 0.8432], ["O", 0.0167, 0.0025, 0.7162], ["Tm", 0.8562, 0.242, 0.8045], ["O", 0.2241, 0.9913, 0.9173], ["Tm", 0.6486, 0.5943, 0.7374], ["O", 0.0984, 0.4905, 0.7259], ["O", 0.6112, 0.7477, 0.7603], ["Tm", 0.6855, 0.1404, 0.6836], ["O", 0.4383, 0.3424, 0.764], ["O", 0.154, 0.8215, 0.9644], ["O", 0.9126, 0.2056, 0.8945], ["Ta", 0.7441, 0.2106, 0.8845], ["Tm", 0.8971, 0.672, 0.8009], ["O", 0.1719, 0.3363, 0.9629], ["Tm", 0.2106, 0.1019, 0.742], ["O", 0.7323, 0.1934, 0.8431], ["Tm", 0.3559, 0.3306, 0.6806], ["O", 0.0205, 0.9995, 0.9651], ["O", 0.365, 0.7013, 0.7125], ["O", 0.9709, 0.0419, 0.8469], ["O", 0.6156, 0.8668, 0.8887], ["O", 0.7519, 0.7635, 0.7073], ["Tm", 0.5219, 0.6961, 0.6795], ["O", 0.8224, 0.102, 0.7122], ["Tm", 0.755, 0.5242, 0.9281], ["Tm", 0.8962, 0.4584, 0.7421], ["O", 0.5066, 0.5106, 0.6518], ["O", 0.6722, 0.8399, 0.9633], ["O", 0.7791, 0.3897, 0.8943]]}, "definitions": "The barrier for holes is the channel's valence edge less the insulator's, and that for electrons is the insulator's conduction edge less the channel's. By our own rule, the glass's valence edge passes over one filled level for every 20 anions, which in oxides usually puts it 0.2 to 0.7 eV under the highest, and with nitrogen can put it further. Its conduction edge passes over up to as many empty levels that are spread over fewer than ten atoms.", "run_times": ["r²SCAN and HSE06 on the channel's crystal in our DFT code (8 atoms): 8 s on 16 vCPUs (Intel Xeon).", "melt, quench and vibrations of the glass with PET-MAD, 6 runs (97 atoms): 732 to 1,465 s each on 4 vCPUs (AMD EPYC, Intel Xeon).", "r²SCAN relaxation of the glass in our DFT code, 6 runs (97 atoms): 130 to 481 s each on 16 vCPUs (AMD EPYC, Intel Xeon).", "levels of the glass in our DFT code, once with HSE06 and twice with dielectric-dependent PBE0, 6 runs (97 atoms): 181 to 296 s each on 16 vCPUs (AMD EPYC).", "melt and quench of the insulator on the channel with PET-MAD, 10 runs (272 atoms): 606 to 1,728 s each on 16 vCPUs (AMD EPYC, Intel Xeon).", "r²SCAN relaxation of the stack in our DFT code, 10 runs (368 atoms): 291 to 757 s each on 16 vCPUs (Intel Xeon)."]}